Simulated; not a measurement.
{"formula": "AgTaS3", "space_group": "Cmcm", "property": "effective masses", "method": {"name": "HSE06 with spin–orbit coupling and without phonons, as the bare bands' conductivity masses, averaged over each edge's carriers at 300 K", "program": "dft"}, "notes": ["Coordinates of k are in the reciprocal axes of the conventional cell.", "The remaining notes are on the crystal's structure and ground state.", "A real form can lie above another if it is made at high pressure or temperature. DFT can also misrank two forms, as r²SCAN puts rutile above anatase, and hcp Co above bcc.", "r²SCAN puts Cu's and Ag's filled d levels too high, so such a compound's gap is typically 0.6 to 1.1 eV too narrow, and can close."], "caution": "Some of these results are doubtful; see the notes after them.", "values": {"electron_mass_mₑ": 0.49, "electron_mass_in_the_lightest_direction_mₑ": 0.39, "electron_mass_in_the_heaviest_direction_mₑ": 0.58, "electron_density_of_states_mass_mₑ": 0.48, "effective_density_of_conduction_states_at_300_K_per_cm3": 8.3e+18, "hole_mass_mₑ": 0.44, "hole_mass_in_the_lightest_direction_mₑ": 0.21, "hole_mass_in_the_heaviest_direction_mₑ": 0.99, "hole_density_of_states_mass_mₑ": 0.58, "effective_density_of_valence_states_at_300_K_per_cm3": 1.1e+19}, "structure": {"cell": {"a": 3.387, "b": 14.137, "c": 7.781}, "sites": [["Ag", "4a", 0, 0, 0], ["Ta", "4c", 0, 0.2627, 0.25], ["S", "4c", 0, 0.8962, 0.25], ["S", "8f", 0, 0.3266, 0.5707]], "relaxed_in": "r²SCAN", "starting_structure": "a calculated one from the Materials Project"}, "ground_state": {"method": "r²SCAN", "program": "dft", "energy_above_hull_meV_per_atom": 11, "magnetic_order": "none"}, "notes_on_the_results": {"notes": ["Electrons at 300 K, from the DFT code's levels in HSE06, with spin–orbit coupling. The sums are on a k-mesh of 8,192 points, which is filled where there are carriers. HSE06's levels were found at 45 distinct points, and give a gap of 0.41 eV. The electrons lie in one valley at Γ.", "Over all their valleys, the conductivity mass is 0.39 mₑ along c, 0.56 along a and 0.58 along b, with a harmonic mean of 0.49. The density-of-states mass is 0.48 mₑ, and so the complexity factor is 1.0, which is that mass over the conductivity mass's harmonic mean in all three directions, both unrounded, to the power 3/2. Among the calculated states within 0.1 eV of the edge, the next band lies at least 0.35 eV higher at the same wavevector.", "By our limits, HSE06 was made self-consistent on a thinned k-mesh here. In our tests such a mesh left light masses up to 7% off where the direct gap was under 0.8 eV.", "Holes at 300 K, from the DFT code's levels in HSE06, with spin–orbit coupling. The sums are on a k-mesh of 9,216 points, which is filled where there are carriers. HSE06's levels were found at 71 distinct points, and give a gap of 0.41 eV. The holes lie in one valley at the zone-boundary point k = (0, 1, 0).", "Over all their valleys, the conductivity mass is 0.21 mₑ along c, 0.95 along b and 0.99 along a, with a harmonic mean of 0.44. The density-of-states mass is 0.58 mₑ, and so the complexity factor is 1.5, which is that mass over the conductivity mass's harmonic mean in all three directions, both unrounded, to the power 3/2. Among the calculated states within 0.1 eV of the edge, the next band lies at least 0.59 eV lower at the same wavevector.", "The remaining notes are on the crystal's structure and ground state.", "The crystal's relaxation began in space group Cmc2_1 with 10 atoms in the primitive cell, and ended within 0.03 Å of the higher symmetry of space group Cmcm.", "The crystal lies 11 meV per atom above another structure of this formula, one from our own calculations in space group P-1."], "on_the_method": {"known_error": "We have no test on so narrow a gap, and in our tests on 15 crystals without moments and with gaps over 1 eV, HSE06's electron masses were typically 10% from the measured ones, while holes' are less sure."}}, "run_times": {"this_property": ["HSE06 single point with band energies, 2 runs (10 atoms, 80 k-points): 31 s (bands at 1 k-point) and 32 s (bands at 6 k-points) on 16 vCPUs (AMD EPYC).", "HSE06 single point (10 atoms, 80 k-points): 46 s on 16 vCPUs (AMD EPYC).", "r²SCAN single point with band energies, 2 runs (10 atoms, 48 k-points, bands at 37 k-points): 9 to 10 s each on 4 vCPUs (AMD EPYC).", "HSE06+SOC single point with band energies, 17 runs (10 atoms, 48 k-points): from 2.8 min (bands at 4 k-points) to 5.8 min (bands at 6 k-points) on 16 vCPUs, summing to 69 min.", "Together these used 19 vCPU-hours."]}}